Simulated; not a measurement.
{"series": "H2* + Cl* → HCl* + H* on NiSi₂(111)", "what_changes": "the layer that covers the face", "about": "These values are gathered from the members' own records, and the series may have further members that aren't given here. A pair of members is compared in the methods that have both. The methods disagree on it if two put it in opposite orders, each by more than any stated margin, and it's otherwise too close to tell if one is within that margin. Signs are counted likewise. A percentage is null where the mean size is within the margin. Agreement between methods doesn't show that they're right.", "quantities": [{"quantity": "the top above the reactants, in eV", "methods_and_checks": ["Plane-wave PAW DFT. rev-vdW-DF2 made the structures and vibrations, from starts that learned potentials proposed, and r²SCAN+rVV10, optB88-vdW and RPBE are single points on those structures. optB88-vdW is close kin to rev-vdW-DF2, so their agreement shows little. RPBE has no dispersion, so it binds large fragments too weakly, to the slab and to each other. A star marks what is adsorbed. Energies are electronic, with no zero-point energy unless they say so. PET-MAD ran with D3 dispersion. A covered cell keeps its whole layer, and no barrier to getting through that is counted. Against 15 barriers of small molecules on Ru, Rh, Ir and NiAl, derived from measurements (three are those of functionals that match molecular beams, one of them RPBE), the mean absolute error was 0.41 eV (46% of the mean size) in rev-vdW-DF2, 0.50 (55%) in r²SCAN+rVV10, 0.35 (39%) in optB88-vdW and 0.16 (18%) in RPBE. On average rev-vdW-DF2 put the 7 from the gas 0.56 eV (77%) too low, the 5 splittings on the surface 0.29 eV (31%) too low and the 3 recombinations 0.28 eV (22%) too high. In rev-vdW-DF2, 29 differences between them of over 0.2 eV (0.87 on average) were 58% off, and 86% had the right sign. So rev-vdW-DF2 missed our pass mark (0.2 eV and 25%, with differences under 50% off and 85% right in sign). RPBE met it. Trends between faces are barely tested. No measured case had a halogen, a precursor or a large ligand, or was on Mo or a silicide. That check is of clean faces. Among spectators only two values were checked, water's binding among O on Ru and CO's barrier to burning among O on Rh (with 0.44 of a layer, against the measured 0.5), and the mean absolute error was 0.18 eV (20% of the mean size) in rev-vdW-DF2, 0.33 (37%) in r²SCAN+rVV10, 0.18 (21%) in optB88-vdW and 0.27 (30%) in RPBE. These are too few for a pass."], "members": [{"member": "none", "rev-vdW-DF2": 1.22, "r²SCAN+rVV10": 1.25, "optB88-vdW": 1.28, "RPBE": 1.3}, {"member": "Cl*, 11 in the cell, or 9.5 a nm²", "note": "Its own record lists doubts. ", "rev-vdW-DF2": 1.9, "r²SCAN+rVV10": 1.93, "optB88-vdW": 2.05, "RPBE": 2.19}], "agreement": {"margin": 0.05, "all methods but RPBE": {"on_each_member's_sign": {"agree": 2, "disagree": 0}, "on_each_pair's_order": {"agree": 1, "disagree": 0}}, "all methods": {"on_each_member's_sign": {"agree": 2, "disagree": 0}, "on_each_pair's_order": {"agree": 1, "disagree": 0}}, "r²SCAN+rVV10 against rev-vdW-DF2": {"on_each_member's_sign": {"agree": 2, "disagree": 0}, "on_each_pair's_order": {"agree": 1, "disagree": 0}, "mean_difference": 0.03, "mean_absolute_difference_as_percent_of_the_mean_size": 1.9, "mean_absolute_difference_in_changes_between_members_as_percent_of_their_mean_size": 0.0}, "optB88-vdW against rev-vdW-DF2": {"on_each_member's_sign": {"agree": 2, "disagree": 0}, "on_each_pair's_order": {"agree": 1, "disagree": 0}, "mean_difference": 0.105, "mean_absolute_difference_as_percent_of_the_mean_size": 6.7, "mean_absolute_difference_in_changes_between_members_as_percent_of_their_mean_size": 13.2}, "RPBE against rev-vdW-DF2": {"on_each_member's_sign": {"agree": 2, "disagree": 0}, "on_each_pair's_order": {"agree": 1, "disagree": 0}, "mean_difference": 0.185, "mean_absolute_difference_as_percent_of_the_mean_size": 11.9, "mean_absolute_difference_in_changes_between_members_as_percent_of_their_mean_size": 30.9}}}]}